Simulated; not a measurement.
{"formula": "SrPdAgGa2", "space_group": "P4/nmm", "property": "electric field gradients and quadrupole couplings", "method": {"name": "r²SCAN", "program": "our DFT code", "known_error": "In our tests on 74 crystals, 83 quadrupole couplings of various elements lay typically 10% from the measured ones, and within 25% four times in five, though small ones can be far off."}, "notes": ["The gradients are for atoms at rest. Vzz is the tensor's principal value of largest size. A coupling is the size of eQVzz/h, for the isotope's tabulated quadrupole moment Q (Stone, IAEA, INDC(NDS)-0833, 2021). A site's number counts its element's sites in the structure's order.", "The gradient at Pd is what is left of large parts that cancel. In our repeats of gradients over 0.3 × 10²¹ V/m² that passed our other checks, our DFT code's and VASP's sizes differed by over a quarter at 3 of 36 sites of Pd and 12 of 55 of Pt."], "caution": "Some of these results are doubtful; see the notes after them.", "values": {"sites": {"Sr": {"Vzz_1e21_V_per_m2": -0.57, "asymmetry": 0.0, "isotope": "87Sr", "quadrupole_coupling_size_MHz": 4.23, "highest_NQR_line_MHz": 0.705}, "Pd": {"Vzz_1e21_V_per_m2": 6.17, "asymmetry": 0.0, "isotope": "105Pd", "quadrupole_coupling_size_MHz": 98.4, "highest_NQR_line_MHz": 29.5}, "Ag": {"Vzz_1e21_V_per_m2": -1.94, "asymmetry": 0.0}, "Ga1": {"Vzz_1e21_V_per_m2": -5.48, "asymmetry": 0.0, "Vzz_axis": "along c", "isotope": "69Ga", "quadrupole_coupling_size_MHz": 22.7, "highest_NQR_line_MHz": 11.3}, "Ga2": {"Vzz_1e21_V_per_m2": -1.27, "asymmetry": 0.0, "Vzz_axis": "along c (towards a neighbouring Ag)", "isotope": "69Ga", "quadrupole_coupling_size_MHz": 5.23, "highest_NQR_line_MHz": 2.62}}}, "structure": {"origin_choice": 2, "cell": {"a": 4.422, "c": 10.727}, "sites": [["Sr", "2c", 0.25, 0.25, 0.2433], ["Pd", "2a", 0.75, 0.25, 0], ["Ag", "2c", 0.25, 0.25, 0.6411], ["Ga", "2b", 0.75, 0.25, 0.5], ["Ga", "2c", 0.25, 0.25, 0.8889]], "relaxed_in": "r²SCAN", "starting_structure": "a calculated one from the Open Quantum Materials Database"}, "ground_state": {"method": "r²SCAN", "program": "our DFT code", "energy_above_hull_meV_per_atom": 51, "magnetic_order": "none"}, "notes_on_the_results": {"notes": ["By Löwdin's projections, Ga1's p orbital along the axis of Vzz holds 0.91 electrons, and the two across it 0.69 each on average; Ga2's p orbital along the axis of Vzz holds 0.82 electrons, and the two across it 0.73 each on average. These counts move charge from anions to cations, so they compare only between sites with like neighbours, and to about 0.03 electron. In our tests such counts followed large changes of a gradient, but not always those of about 10%.", "At Sr, Pd and Ag, a coarser mesh of k-points may change the gradient by up to a quarter, or by 0.04 × 10²¹ V/m² where it is small."]}, "run_times": {"this_property": ["Our DFT code, r²SCAN single point with electric field gradients (10 atoms, 1,960 k-points): 20 s on 16 vCPUs (AMD EPYC).", "Our DFT code, r²SCAN single point with electric field gradients (10 atoms, 864 k-points): 39 s on 4 vCPUs (AMD EPYC).", "Our DFT code, r²SCAN single point (10 atoms, 432 k-points): 34 s on 4 vCPUs (AMD EPYC).", "Together these used 10 vCPU-minutes."]}}